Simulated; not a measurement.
{"formula": "Rb2SrCu3F12", "space_group": "C2/m", "property": "band gap", "method": {"name": "HSE06, without phonons or spin–orbit coupling", "program": "dft", "known_error": "In our tests HSE06 and r²SCAN disagreed on which magnets are half-metals, as on Co₂MnSi and Co₂FeSi, and we have no test of one spin's gap against measurement."}, "notes": ["HSE06 exaggerates a metal's splitting of the spins, and can make a half-metal of one that really has no such gap, or no moments.", "The calculation keeps the crystal's symmetry, so it could miss a gap that needs orbitals or charges to order, or atoms to pair.", "The remaining notes are on the crystal's structure and ground state.", "A non-collinear magnetic order, of which none was calculated, may be lower.", "Without a U, r²SCAN can turn an insulating oxide or halide with moments into a metal.", "r²SCAN can give a metal moments that are too large, or that the real one lacks, and can choose the wrong order."], "caution": "The crystal's structure or ground state is in some doubt; see the notes after the results.", "values": {"band_gap_eV": 0.0, "gap_of_one_spin_eV": 2.23}, "structure": {"cell": {"a": 12.007, "b": 7.435, "c": 7.201, "beta": 123.44}, "sites": [["Rb", "4i", 0.4026, 0, 0.6386], ["Sr", "2a", 0, 0, 0], ["Cu", "2c", 0, 0, 0.5], ["Cu", "4e", 0.25, 0.25, 0], ["F", "4i", 0.1193, 0, 0.4096], ["F", "4i", 0.2655, 0, 0.1034], ["F", "8j", 0.0952, 0.1891, 0.7126], ["F", "8j", 0.1345, 0.2823, 0.0927]], "relaxed_in": "r²SCAN", "starting_structure": "a calculated one from the Alexandria database"}, "ground_state": {"method": "r²SCAN", "program": "dft", "energy_above_hull_meV_per_atom": 1, "band_gap_eV": 0.0, "magnetic_order": "ferrimagnetic", "kind_of_order_is_decided_in_this_method": false}, "notes_on_the_results": {"notes": ["The bands touch, cross or nearly do, so any gap is under 0.05 eV.", "The band edges aren't followed once the gap has closed, so how far the bands overlap or have crossed is unknown.", "It is a half-metal in HSE06: the majority spin has a gap of 2.23 eV, with the Fermi level about 1.9 eV above the gap's lower edge.", "In r²SCAN it isn't a half-metal.", "The remaining notes are on the crystal's structure and ground state.", "The crystal's relaxation began in space group R-3m with 18 atoms in the primitive cell, and didn't keep that symmetry.", "The magnetic order is undecided, since the lowest states are too close to rank with confidence.", "The ground state's Fermi level lies about 0.5 eV above a gap of about 0.4 eV, with 1 electron between them for every 18 atoms."]}, "run_times": {"this_property": ["HSE06 single point with band energies, 2 runs (18 atoms, 60 k-points, bands at 7 k-points, spin-polarised): 62 s to 1.8 min each on 16 vCPUs.", "PBEsol+U single point, 2 runs (18 atoms, 2×2×2 k-mesh, spin-polarised): 6 s each on 4 vCPUs (Intel Xeon).", "PBEsol+U search for the lowest filling of the orbitals (18 atoms, 2×2×2 k-mesh, spin-polarised, light settings): 36 s on 4 vCPUs (Intel Xeon).", "Together these used 49 vCPU-minutes."]}}